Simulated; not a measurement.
{"formula": "SrCu(OH)4·H2O", "space_group": "P2/c", "property": "lattice thermal conductivity", "of": {"temperature_K": 300}, "method": {"name": "the phonons' Boltzmann equation with three-phonon, four-phonon and isotope scattering but none by spins, and wave-like tunnelling between branches, on forces from r²SCAN", "program": "The DFT code, phono3py 4.13 and FourPhonon 1.3, with our own scripts for the force constants", "known_error": "In our tests near 300 K, some in PBEsol, crystals that were too anharmonic for this method or had imaginary modes came out at 0.3 to 4 times the measured value."}, "notes": ["The crystal is taken as perfectly ordered, and any mixing of its elements on one kind of site, as in a solid solution, would usually lower the conductivity, and greatly if their masses differ widely.", "The forces are those of the antiferromagnetic state that was calculated, at 0 K. Heat that the spins carry is left out, and so is their scattering of phonons. That scattering would lower the lattice's part, above all where the spins are disordered. In our test at 300 K, MnF₂, MnO and MnTe, and NiO and Fe₂O₃ with a U, came out at 0.7 to 1.4 times their measured conductivities, but Cr₂O₃ at 3.4 times.", "An element's sites are numbered in the order in which the structure lists them.", "Wavevectors q are in the reciprocal axes of the conventional cell.", "The remaining notes are on the crystal's structure and ground state.", "r²SCAN can choose the wrong magnetic order, or give one to a crystal that really has none."], "caution": "Some of these results are doubtful; see the notes after them.", "values": {"conductivity_W_per_m_K": null}, "structure": {"cell": {"a": 5.37, "b": 6.215, "c": 7.922, "beta": 107.97}, "sites": [["Sr", "2e", 0, 0.4514, 0.25], ["Cu", "2a", 0, 0, 0], ["O", "2f", 0.5, 0.6148, 0.25], ["O", "4g", 0.154, 0.2791, 0.0031], ["O", "4g", 0.2818, 0.1539, 0.4445], ["H", "4g", 0.3418, 0.2678, 0.0313], ["H", "4g", 0.3703, 0.0477, 0.3952], ["H", "4g", 0.4329, 0.2905, 0.646]], "relaxed_in": "r²SCAN", "starting_structure": "a calculated one from the Materials Project"}, "ground_state": {"method": "r²SCAN", "program": "dft", "energy_above_hull_meV_per_atom": 8, "magnetic_order": "antiferromagnetic"}, "notes_on_the_results": {"notes": ["The conductivity isn't settled, since the calculation gives its phonons a mean width of 89.2% of their frequencies, counting none as over 100%, which is too wide for the method, whose limit is 8%. That width may be the method's error, since the crystal has stiff bonds, with phonons up to 3783 cm⁻¹, and where such bonds swing, as in a molecular ion, this method can overstate four-phonon scattering. Without four-phonon scattering, whose calculated rates are unsure once they are so high, the mean width would be 5.8%. The fitted force constants give no imaginary phonon.", "The solution itself came to 1.41 W/(m K), as a mean over directions. That and the figures below may be far off, and count as no values. In our tests, crystals that were too anharmonic mostly came out at 0.4 to 0.9 times their measured conductivities, but CuI at 4 times. The force constants were fitted to the forces in 36 randomly displaced supercells, with Born charges found by perturbation theory with PBEsol+U, on the crystal as relaxed in that, with a U of 7 eV on Cu.", "By direction, the solution came to 1.70 W/(m K) along a, 1.41 along b and 1.27 along c, and its principal values are 1.10, 1.41 and 1.74. The lowest lies 14° from the normal to a and b.", "The heat capacity is 2.49 MJ/(m³ K). In displacements as large as classical thermal motion's, the cubic forces are 22% of the harmonic ones. The strongest bonds set that figure, which says little of a loosely held atom. Over all the modes, most of which carry little heat, the phonons' widths are on average 89.2% of their frequencies, and would be 5.8% without four-phonon scattering. Four-phonon collisions make 80% of the scattering of those that carry the heat.", "Half of the heat is carried by phonons below 40 cm⁻¹, and nine tenths below 70, in a spectrum that reaches 3783 and whose widest gap runs from 1651 to 3301. Half is carried by free paths of over 3.9 nm, in modes that hold 0.14% of the heat capacity. Half is carried by phonons that are faster than 2.6 km/s, and half by those that live longer than 1.5 ps. These medians follow whichever modes still carry the heat, so more scattering can raise them.", "By frequency, 50% of the heat is carried below 40 cm⁻¹, and from there, in steps of 20 cm⁻¹, the shares are 37, 4, 1, 1 and 1%, with 4% above 140. By branch, counted from the lowest at each wavevector, the first 6 carry 13, 35, 42, 2, 1 and 0%, and the other 72 together 7%.", "These are the 8 modes with the largest shares of the heat on this mesh of 245 wavevectors, each with its number of equivalent wavevectors, its frequency, speed and lifetime, and their joint share: branch 3 at q = (0, 1/7, 0), ×2, 41 cm⁻¹, 5.1 km/s, 2.9 ps, 16.1%; branch 2 at q = (1/7, 0, 0), ×2, 25 cm⁻¹, 2.6 km/s, 6.0 ps, 11.0%; branch 3 at q = (0, 0, 1/5), ×2, 40 cm⁻¹, 4.3 km/s, 1.7 ps, 8.1%; branch 3 at q = (1/7, 0, 0), ×2, 39 cm⁻¹, 4.0 km/s, 1.6 ps, 6.5%; branch 2 at q = (0, 1/7, 1/5), ×4, 30 cm⁻¹, 2.3 km/s, 1.7 ps, 3.7%; branch 3 at q = (1/7, 1/7, −1/5), ×4, 58 cm⁻¹, 3.8 km/s, 0.56 ps, 3.3%; branch 2 at q = (0, 1/7, 0), ×2, 21 cm⁻¹, 2.6 km/s, 2.2 ps, 3.3%; branch 2 at q = (0, 0, 1/5), ×2, 22 cm⁻¹, 2.4 km/s, 1.9 ps, 2.7%. The modes nearest Γ also stand for the longer waves that the mesh misses, so their shares, and those of the lowest frequencies, depend on the mesh. The four-phonon rates are sampled at random, so the lifetime and share of a mode that is scattered mostly that way can be far off.", "It would be 85% higher without four-phonon scattering, the same with one isotope of each element, and the same by relaxation times. Tunnelling between modes gives 93% of it, or 1.3 W/(m K), which is left out of the shares of the heat above. In grains of 100 nm, whose walls scatter every phonon, it is 1.41 W/(m K), or 100% as much. That includes 1.3 W/(m K) of tunnelling, which was calculated again with the walls' scattering added to the modes' widths. Of the heat in those grains, tunnelling aside, half is carried below 41 cm⁻¹ and nine tenths below 73, and the lowest three branches carry 89%. With tunnelling, the conductivity within such a grain is 1.70 W/(m K) along a, 1.40 along b and 1.27 along c. Tunnelling isn't calculated again for the mean values without four-phonon scattering and with one isotope of each element, but is held at 1.3 W/(m K).", "By the fitted force constants, the lowest optical mode at Γ is 77 cm⁻¹, moving the atoms mostly along a, with 52% of its kinetic energy on Cu and 43% on O (25% on O3 and 16% on O2); and the lowest mode of the waves that double the cell, at q = (0, 1/2, 0), is 42 cm⁻¹, moving the atoms mostly along c, with 53% of its kinetic energy on Sr and 44% on O (19% on O2 and 16% on O3). A mode can be low because its atoms are heavy, so these shares needn't show which atom is held most loosely.", "At 300 K its phonons are strongly damped. Heat then also shifts their frequencies, which is left out, and can change the value by a third or more. The widths and the four-phonon share may be too high, and the conductivity too low, since the crystal has stiff bonds, with phonons up to 3783 cm⁻¹, and where such bonds swing, as in a molecular ion, this method can overstate four-phonon scattering. Hydrogen's zero-point motion is large, and its effect on the force constants is left out. In our test, r²SCAN gave LiH 1.5 times its measured conductivity, and NaH 3 times a pressed pellet's.", "A separate calculation of its harmonic spectrum, by frozen waves, found no imaginary mode at its own wavevectors.", "The remaining notes are on the crystal's structure and ground state.", "Without a U, the gap in r²SCAN of a compound with moments on an open d shell can be several times too narrow."]}, "run_times": {"this_property": ["Drawing of randomly displaced supercells: 7 s on 4 vCPUs (AMD EPYC).", "r²SCAN single point, 40 runs (spin-polarised): from 32 s (156 atoms, 6 k-points) to 2.6 min (260 atoms, 9 k-points) on 16 vCPUs (AMD EPYC), summing to 46 min.", "PBEsol+U single point, 3 runs (52 atoms, spin-polarised): from 9 s (24 k-points) to 23 s (72 k-points) on 16 vCPUs (AMD EPYC), summing to 42 s.", "PBEsol+U search for the lowest filling of the orbitals (52 atoms, 9 k-points, spin-polarised, light settings): 21 s on 4 vCPUs (AMD EPYC).", "PBEsol+U relaxation (52 atoms, 24 k-points, spin-polarised, 7 steps): 22 s on 16 vCPUs (AMD EPYC).", "PBEsol+U single point with band energies, 2 runs (52 atoms, 72 k-points, spin-polarised): 22 s (bands at 5 k-points) and 33 s (bands at 65 k-points) on 16 vCPUs (AMD EPYC).", "PBEsol+U DFPT permittivity and Born charges with their ground state (52 atoms, 36 k-points, further k-points of its own for the field's response, spin-polarised): 49 s on 16 vCPUs (AMD EPYC).", "phono3py and FourPhonon, phonon Boltzmann transport with three-phonon scattering and randomly sampled four-phonon processes, after a fit of force constants to given forces (26 atoms, 245 three-phonon q-points): 6.9 min on 16 vCPUs (AMD EPYC).", "Together these used 15 vCPU-hours."]}}